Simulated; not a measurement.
{"formula": "NiRh4Zn3", "space_group": "Pmmm", "property": "electric field gradients and quadrupole couplings", "method": {"name": "r²SCAN", "program": "our DFT code", "known_error": "In our tests on 74 crystals, none a known magnet or with a U, 83 quadrupole couplings lay typically 10% from the measured ones, but small ones can be far off, and in four salts with nearly degenerate d orbitals Fe's Mössbauer splittings were mostly 1.6 to 3 times too large."}, "notes": ["The gradients are for atoms at rest. Vzz is the tensor's principal value of largest size. A coupling is the size of eQVzz/h, for the isotope's tabulated quadrupole moment Q (Stone, IAEA, INDC(NDS)-0833, 2021). A site's number counts its element's sites in the structure's order.", "The gradient at Ni is less sure than the known error says. In our repeats of gradients over 0.3 × 10²¹ V/m² that passed our other checks, our DFT code's and VASP's sizes differed by over a quarter at 17 of 48 sites of Ni and 12 of 44 of Ir, against 4% of all others.", "The gradients are those of the magnetic state, whose order, uneven filling of the orbitals or slight distortion can give a site a gradient or an asymmetry that the structure's symmetry forbids. Where it makes a site's atoms differ, the largest is given. An NQR line leaves out the hyperfine field of that order, which would split it.", "The remaining notes are on the crystal's structure and ground state.", "r²SCAN can give a metal moments that are too large, or that the real one lacks, and can choose the wrong order."], "caution": "Some of these results are doubtful; see the notes after them.", "structure": {"cell": {"a": 2.975, "b": 4.193, "c": 8.405}, "sites": [["Ni", "1a", 0, 0, 0], ["Rh", "1f", 0.5, 0.5, 0], ["Rh", "1h", 0.5, 0.5, 0.5], ["Rh", "2s", 0.5, 0, 0.2445], ["Zn", "1c", 0, 0, 0.5], ["Zn", "2r", 0, 0.5, 0.249]], "relaxed_in": "r²SCAN", "starting_structure": "a calculated one from the Alexandria database"}, "values": {"sites": {"Ni": {"Vzz_1e21_V_per_m2": -0.94, "asymmetry": 0.01, "isotope": "61Ni", "quadrupole_coupling_size_MHz": 3.7, "highest_NQR_line_MHz": 1.85}, "Rh1": {"Vzz_1e21_V_per_m2": -2.35, "asymmetry": 0.42}, "Rh2": {"Vzz_1e21_V_per_m2": 1.18, "asymmetry": 0.8}, "Rh3": {"Vzz_1e21_V_per_m2": -1.95, "asymmetry": 0.76}, "Zn1": {"Vzz_1e21_V_per_m2": -0.98, "asymmetry": 0.48, "Vzz_axis": "along b", "isotope": "67Zn", "quadrupole_coupling_size_MHz": 2.89, "highest_NQR_line_MHz": 0.833}, "Zn2": {"Vzz_1e21_V_per_m2": -0.13, "asymmetry": 0.05, "Vzz_axis": "along a", "isotope": "67Zn", "quadrupole_coupling_size_MHz": 0.38, "highest_NQR_line_MHz": 0.114}}}, "ground_state": {"method": "r²SCAN", "program": "our DFT code", "energy_above_hull_meV_per_atom": 32, "magnetic_order": "antiferromagnetic"}, "notes_on_the_results": {"notes": ["At Ni, Rh1, Rh2 and Rh3, a coarser mesh of k-points may change the gradient by up to a quarter, or by 0.04 × 10²¹ V/m² where it is small.", "Where the asymmetry is near 1, Vzz's sign and axis say little."]}, "run_times": {"this_property": ["Our DFT code, r²SCAN single point with electric field gradients, 2 runs (16 atoms, spin-polarised): 1.9 min (432 k-points) and 2.6 min (918 k-points) on 16 vCPUs (AMD EPYC)."]}}